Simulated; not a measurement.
{"formula": "InS", "space_group": "R3m", "property": "second-order optical susceptibility", "method": {"name": "r²SCAN perturbation theory to third order, for the electrons at low frequency with the ions held, on the structure from r²SCAN+rVV10", "program": "The DFT code, with our own scripts for the figures over directions", "known_error": "In our tests on CdTe, ZnGeP₂, GaAs and ZnO, whose gaps in r²SCAN are under 1.5 eV, the largest entries were 1.2, 1.2, 1.35 and 3.2 times those measured with infrared light (ZnO's by Zu et al., arXiv:2304.14532), and a smaller entry was far rougher."}, "notes": ["The response has local fields but no excitons, and keeps r²SCAN's own gap, which is about 1.2 eV on its k-mesh, though a mesh can miss the band edges.", "d is half of χ⁽²⁾, in Voigt's notation with x along a and z along c. Symmetry, and Kleinman's at low frequency, gives the entries that aren't listed, and all change sign in the inverted crystal.", "A powder's d is Kurtz and Perry's root mean square over orientations, which ignores phase matching. The largest d is a size, without its sign.", "Miller's ratio is the powder's d over the cube of the mean linear susceptibility.", "A direction in square brackets is a lattice vector's.", "The remaining notes are on the crystal's structure and ground state.", "The gap in r²SCAN+rVV10 is typically 20 to 30% too narrow, by our tests."], "values": {"powder_d_pm_per_V": 18.3, "largest_d_with_pump_and_harmonic_polarised_alike_pm_per_V": 26.4, "light_polarised_for_that_d": "along [1 −1 0]", "d_pm_per_V": {"d22": 26.4, "d33": 5.33, "d31": -0.92}, "refractive_indices_for_light_polarised": {"across c": 2.541, "along c": 2.417}, "miller_ratio_pm_per_V": 0.126}, "structure": {"cell": {"a": 3.869, "c": 24.354}, "sites": [["In", "3a", 0, 0, 0], ["In", "3a", 0, 0, 0.1146], ["S", "3a", 0, 0, 0.2853], ["S", "3a", 0, 0, 0.4959]], "relaxed_in": "r²SCAN+rVV10", "starting_structure": "a calculated one from the Open Quantum Materials Database"}, "ground_state": {"method": "r²SCAN+rVV10", "program": "dft", "energy_above_hull_meV_per_atom": 14, "magnetic_order": "none"}, "notes_on_the_results": {"notes": ["The remaining notes are on the crystal's structure and ground state.", "The crystal lies 14 meV per atom above another structure of this formula, a measured one (COD 1540925) in space group Pnnm."]}, "run_times": {"this_property": ["r²SCAN DFPT Raman tensors and χ⁽²⁾ with their ground state (4 atoms, 6×6×6 k-mesh, 16×16×16 k-mesh for the density and further k-points of its own for the field's response): 5.7 min on 16 vCPUs (Intel Xeon)."]}}